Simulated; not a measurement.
{"formula": "YCo4Si2", "space_group": "P4_2/mnm", "property": "Bader charges", "method": {"name": "r²SCAN, with Bader's analysis of the density", "program": "our DFT code", "known_error": "In our tests on over 100 crystals, our DFT code's and VASP's mean charges of an element differed by 0.01 e in the median, and by about 0.3 e at most, in perchlorates, where our DFT code's match a calculation with all the electrons."}, "notes": ["A Bader charge is not an oxidation state: in a salt it's usually smaller, and in an alloy it also counts how the atoms share the space.", "Our own script averages the atoms' charges, and gives any maximum of the density on a bond between two like atoms of a non-metal or metalloid to those atoms.", "Electrons between the atoms, as in an electride, count as an atom's unless the density has a maximum there.", "The remaining notes are on the crystal's structure and ground state.", "r²SCAN puts the magnetic metals Cr, Fe and Co too low in energy beside many of their compounds, so one that has been made can seem unstable, most of all where that element is among its competing phases.", "r²SCAN can give a metal moments that are too large, or that the real one lacks, and can choose the wrong order."], "caution": "The crystal's structure or ground state is in some doubt; see the notes after the results.", "structure": {"cell": {"a": 7.037, "c": 3.773}, "sites": [["Y", "2a", 0, 0, 0], ["Co", "8i", 0.1502, 0.5885, 0], ["Si", "4f", 0.2824, 0.2824, 0]], "relaxed_in": "r²SCAN", "starting_structure": "a calculated one from the Alexandria database"}, "values": {"mean_charges_e": {"Y": 1.65, "Co": -0.21, "Si": -0.41}, "mean_basin_volumes_Å3": {"Y": 13.6, "Co": 12.4, "Si": 15.1}}, "ground_state": {"method": "r²SCAN", "program": "our DFT code", "energy_above_hull_meV_per_atom": 122, "magnetic_order": "ferromagnetic", "kind_of_order_is_decided_in_this_method": false}, "notes_on_the_results": {"notes": ["The remaining notes are on the crystal's structure and ground state.", "The magnetic order is undecided, since the lowest states are too close to rank with confidence."]}, "run_times": {"this_property": ["Our DFT code, r²SCAN single point with Bader charges (14 atoms, 512 k-points, spin-polarised): 54 s on 16 vCPUs (AMD EPYC)."]}}